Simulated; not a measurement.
{"formula": "BaSr2MgSe4", "space_group": "Cmcm", "property": "orbital make-up of the electronic states", "method": {"name": "r²SCAN+rVV10, with Löwdin's projections of the states", "program": "our DFT code", "known_error": "In our tests on 61 crystals, our DFT code and VASP agreed within 0.05 eV on a centre and 1 point on a share nine times in ten, but another choice of orbitals often changes a share by 10 to 60% of itself, and typically moves a centre by 0.1 eV, or by 0.3 for an early metal's d and 0.7 for a metal's p."}, "notes": ["Our DFT code projects the states on free atoms' orbitals, made orthogonal by Löwdin's method, and our own script averages over energy, so counts and shares are approximate.", "A shell's centre is the mean energy of the middle 80% of its filled states, over all its element's atoms, and its marks are the means around their 10% and 90% points. Its count includes its share of the bonds, so a formally empty shell has one too.", "Energies are from the valence-band top, and states are counted down to −17 eV. A shell may have gaps between its marks, so its centre is a mean and needn't be a level. Weight in a distant band can pull a mark far out, and the centre too.", "The shares of the highest filled and the lowest empty state are means over any states that are degenerate with them. Those within 0.3 eV can differ, since a flatter band nearby can outweigh that state.", "The rest of the states lies in shells that aren't named, such as most elements' outer s, or in no orbital, as between the atoms. Most metals' empty p shells aren't projected on, so their neighbours' counts and shares take in part of that weight.", "The empty d shells of Ba and Sr are projected on for the shares, and not for the counts.", "The d shells of Ba and Sr are wide enough to take in part of the neighbours' states, so their weight in the filled states can be too high.", "These states are calculated without spin–orbit coupling, which would split Ba 5p and Se 4p.", "The remaining notes are on the crystal's structure and ground state.", "The gap in r²SCAN+rVV10 is typically 20 to 30% too narrow, by our tests."], "structure": {"cell": {"a": 4.376, "b": 14.689, "c": 15.146}, "sites": [["Ba", "4c", 0, 0.1161, 0.25], ["Sr", "8f", 0, 0.3689, 0.0504], ["Mg", "4c", 0, 0.8451, 0.25], ["Se", "4a", 0, 0, 0], ["Se", "4c", 0, 0.4422, 0.25], ["Se", "8f", 0, 0.267, 0.624]], "relaxed_in": "r²SCAN+rVV10", "starting_structure": "a calculated one from the Alexandria database"}, "values": {"filled_shells": {"Ba 5p": {"electrons_per_atom": 6.0, "centre_eV": -12.61, "lower_mark_eV": -13.0, "upper_mark_eV": -11.6}, "Se 4p": {"electrons_per_atom": 5.5, "centre_eV": -1.37, "lower_mark_eV": -2.7, "upper_mark_eV": -0.4}}, "shares_within_0.3_eV_of_the_valence_band_top_percent": {"Se 4p": 89, "Sr 4d": 7, "Ba 5d": 2, "the rest": 2}, "shares_within_0.3_eV_of_the_conduction_band_bottom_percent": {"Ba 5d": 55, "Sr 4d": 29, "Se 4p": 3, "the rest": 13}, "shares_of_the_highest_filled_state_percent": {"Se 4p": 95, "Sr 4d": 4, "the rest": 1}, "shares_of_the_lowest_empty_state_percent": {"Ba 5d": 55, "Sr 4d": 32, "the rest": 13}}, "ground_state": {"method": "r²SCAN+rVV10", "program": "our DFT code", "energy_above_hull_meV_per_atom": 49, "magnetic_order": "none"}, "notes_on_the_results": {"notes": ["The highest energy at which Ba 5p holds most of the states is −12.39 eV, and the next band begins 0.20 eV above that."]}, "run_times": {"this_property": ["Our DFT code, r²SCAN+rVV10 single point with density of states, 2 runs (16 atoms, 108 k-points, 676-point k-mesh for the density of states): 67 to 75 s each on 16 vCPUs (AMD EPYC).", "Of these, the runs added for the analysis of the shells (methods run: r²SCAN+rVV10) used 20 vCPU-minutes.", "Of these, the runs added for the analysis of the band edges (methods run: r²SCAN+rVV10) used 18 vCPU-minutes.", "A calculation may also rest on runs that weren't added for it."]}}